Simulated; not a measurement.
{"formula": "TiS2", "space_group": "R-3m", "property": "effective masses", "method": {"name": "r²SCAN+rVV10 without spin–orbit coupling or phonons, as the bare bands' conductivity masses, averaged over each edge's carriers at 300 K", "program": "The DFT code and BoltzTraP2 26.3.1", "known_error": "Our tests don't cover masses that fail their checks, or that are from a gap under 0.1 eV."}, "notes": ["The remaining notes are on the crystal's structure and ground state.", "A crystal with this formula and space group has been made, but this one began from another, predicted structure, and needn't have the same arrangement of atoms."], "caution": "Some of these results are doubtful; see the notes after them.", "structure": {"cell": {"a": 3.411, "c": 17.816}, "sites": [["Ti", "3a", 0, 0, 0], ["S", "6c", 0, 0, 0.2544]], "relaxed_in": "r²SCAN+rVV10", "starting_structure": "a calculated one from the Open Quantum Materials Database"}, "values": {"electron_mass_mₑ": null, "hole_mass_mₑ": null}, "ground_state": {"method": "r²SCAN+rVV10", "program": "dft", "energy_above_hull_meV_per_atom": 10, "magnetic_order": "none"}, "notes_on_the_results": {"notes": ["Carrier masses, by BoltzTraP2 on the DFT code's bands in r²SCAN+rVV10 without spin–orbit coupling, whose gap is 0.09 eV. They are averaged over the carriers in all of a band edge's valleys at 300 K, with one relaxation time. Below, k is in the reciprocal axes of the conventional cell. The figures in these notes are only a guide, and aren't given as values.", "Electrons, whose edge lies at the zone-boundary point k = (0, 0.5, 1): 0.47 mₑ in the ab plane and 1.29 along c, with a harmonic mean of 0.60. Their density-of-states mass, with all bands and valleys, is 1.85 mₑ. At the edge's own wavevector, the next band lies 1.59 eV higher. Among the states within 0.1 eV of the edge, that vertical distance falls to about 1.49 eV.", "Holes, whose edge lies at Γ: 0.17 mₑ in the ab plane and 5.19 along c, with a harmonic mean of 0.25. Their density-of-states mass, with all bands and valleys, is 0.76 mₑ. Two bands meet at the edge, to within 5 meV.", "With a gap under 0.1 eV the masses are unsure, since a slight error in the levels could close it, or change a light mass greatly.", "The remaining notes are on the crystal's structure and ground state.", "The crystal lies 10 meV per atom above another structure of this formula, one from the Materials Project in space group P-3m1.", "In r²SCAN+rVV10, a gap as narrow as this crystal's is often half the real one, or less."]}, "run_times": {"this_property": ["r²SCAN+rVV10 single point with band energies, 5 runs (3 atoms, 864 k-points): from 7 s (bands at 320 k-points) to 8 s (bands at 249 k-points) on 4 vCPUs (AMD EPYC), summing to 38 s.", "BoltzTraP2, band interpolation and Boltzmann transport (3 atoms, 4 bands, 590 irreducible k-points): 9 s on 4 vCPUs (AMD EPYC).", "Together these used 3.1 vCPU-minutes."]}}